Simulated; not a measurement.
{"formula": "Li2AgSnF8", "space_group": "Cmmm", "property": "Bader charges", "method": {"name": "r²SCAN, with Bader's analysis of the density", "program": "our DFT code", "known_error": "In our tests on over 100 crystals, our DFT code's and VASP's mean charges of an element differed by 0.01 e in the median, and by about 0.3 e at most, in perchlorates, where our DFT code's match a calculation with all the electrons."}, "notes": ["A Bader charge is not an oxidation state: in a salt it's usually smaller, and in an alloy it also counts how the atoms share the space.", "Our own script averages the atoms' charges, and gives any maximum of the density on a bond between two like atoms of a non-metal or metalloid to those atoms.", "The values leave out spin–orbit coupling.", "The remaining notes are on the crystal's structure and ground state.", "r²SCAN can choose the wrong magnetic order, or give one to a crystal that really has none."], "caution": "The crystal's structure or ground state is in some doubt; see the notes after the results.", "structure": {"cell": {"a": 6.579, "b": 6.592, "c": 6.763}, "sites": [["Li", "4k", 0, 0, 0.233], ["Ag", "2b", 0.5, 0, 0], ["Sn", "2c", 0.5, 0, 0.5], ["F", "4g", 0.1915, 0, 0], ["F", "4h", 0.2036, 0, 0.5], ["F", "8n", 0, 0.2958, 0.2836]], "relaxed_in": "r²SCAN", "starting_structure": "a calculated one from the Alexandria database"}, "values": {"mean_charges_e": {"Li": 0.93, "Ag": 1.28, "Sn": 2.84, "F": -0.75}, "mean_basin_volumes_Å3": {"Li": 3.2, "Ag": 15.4, "Sn": 9.2, "F": 14.5}}, "ground_state": {"method": "r²SCAN", "program": "our DFT code", "energy_above_hull_meV_per_atom": 53, "magnetic_order": "antiferromagnetic"}, "notes_on_the_results": {"notes": ["The remaining notes are on the crystal's structure and ground state.", "Without a U, the gap in r²SCAN of a compound with moments on an open d shell can be several times too narrow."]}, "run_times": {"this_property": ["Our DFT code, r²SCAN single point with Bader charges (24 atoms, 128 k-points, spin-polarised): 34 s on 16 vCPUs (Intel Xeon)."]}}